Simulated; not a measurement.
{"material": "amorphous SiO₂/largely crystalline HfO₂ with an oxide layer of 75% Ta and 25% Al", "family": "dipole layers between amorphous silica and largely crystalline hafnia", "design": {"dopant": "Al", "codopant": "Ta", "share": 75}, "added_cations_1e14_per_cm2": {"Al": 1.81, "Ta": 5.44}, "method": "Learned potentials made this structure. NEP89 quenched the two films, and PET-MAD relaxed them, and then, with every mass set to 25 u, melted the middle of the stack at 5000 K, held it at 3200 K for 4.5 ps, cooled it to 1400 K in 9 ps and then to 100 K, and relaxed it. r²SCAN at 500 eV (PAW, Γ point, dipole correction) then relaxed it for up to 12 steps, towards 0.12 eV/Å. Atoms tagged 0 stayed where the potentials put them, and those tagged 2 moved as one body. The undoped stacks' and crystalline oxides' values were calculated beforehand in the DFT code, with the same PAW files. A threshold shift is the vacuum step of a blank, which is the same stack with a layer of HfO₂, less this stack's.", "check_against_measurements": "This method missed its check: for six elements, differences between mean shifts were 0.32 V off, where 0.25 was allowed and predicting no change gives 0.44. That supports a large change's direction, and not its size. The other quantities are unchecked. Measured with Al alone, in other stacks: +40 mV for each 10¹⁴/cm² (Suarez-Segovia et al., IEEE Electron Device Letters), and +0.12 V for 0.56 nm of its oxide (Zheng et al., IEEE Transactions on Electron Devices, 2022).", "limits": "There is no silicon channel, gate metal or fixed charge, and the layer was put at the interface by hand. The potentials have no explicit long-range electrostatics. PET-MAD's energies favour large dipoles more than r²SCAN's do, so it probably exaggerates differences between layers. The slab's free faces can set its gap. The melt's height is fixed by an assumed volume for each oxide, which the added thickness mostly repeats.", "note": "This is one small glass. Its step scatters from glass to glass by 0.6 to 1.2 V, depending on the layer, so only the mean of many is a prediction. A state's shares are as the DFT code divides it among the atoms, and another division would give other shares.", "zero_of_the_shifts": "The blank only adds HfO₂ to HfO₂, which should shift nothing, yet its vacuum step lies 0.26 ± 0.05 V from that of the stack with no layer, for an unknown cause. So the zero of these shifts is unsure by about that much, and those from the blank were mostly more negative than the measured ones.", "threshold_shift_of_all_cells_V": {"mean": 0.017, "standard_error": 0.079, "cells": 126, "mean_from_the_stack_with_no_layer": 0.278}, "r2SCAN": {"vacuum_step_hafnia_less_silica_eV": -1.79, "slab_gap_eV": 4.269, "highest_filled_state_shares": {"Si": 0.0, "O": 0.96, "Hf": 0.04, "Ta": 0.0, "Al": 0.0}, "lowest_empty_state_shares": {"Si": 0.01, "O": 0.37, "Hf": 0.15, "Ta": 0.47, "Al": 0.0}, "threshold_shift_V": -0.352, "largest_force_left_eV_per_angstrom": 0.113, "dopants": {"Al": {"effective_coordination_number": 4.36, "oxygen_bond_angstrom": 1.82, "share_of_its_oxygens_on_Si": 0.0, "share_of_its_oxygens_on_Hf": 1.0}, "Ta": {"effective_coordination_number": 4.87, "oxygen_bond_angstrom": 1.919, "share_of_its_oxygens_on_Si": 0.25, "share_of_its_oxygens_on_Hf": 0.5}}, "Si_O_Si_bridges": 44, "oxygens_on_one_Si": 8, "O_O_bonds": 0}, "structure_from_the_learned_potentials": {"cell_angstrom": [10.5, 10.5, 29.0], "elements": "Si Si O O O Si O Si Si O O Si O O Si O O O O O O Si O O Si Si Si Si O O O Si O O O O Si O Si O O O O O Si O O O Si O O Si O Si O O Si O O O Si O Si O O O O O Si O Si O Hf O Hf O O O O O O O O O Hf Hf Hf Hf O O O O O O O Hf Hf Hf O O O O O Hf Hf O O O O Hf O Hf O O O Hf O Hf Hf O Hf O O Hf O O O O Hf Hf Hf O Hf O O O O O Hf O Hf O O O Ta O O O O Ta Al Ta Ta O O Ta O O O O Al O O O O O O O Ta O", "tags": "11010011101110000100101101000010011000100000001101111100010111110011101111111111112121212122211211222122222122221212212212121221212111212111122211111111111111111111111111", "positions_angstrom": [[9.878, 9.914, 12.459], [5.785, 7.532, 9.374], [6.332, 1.3, 5.001], [2.048, 6.994, 11.747], [5.314, 8.679, 8.209], [4.929, 1.329, 5.855], [7.023, 4.168, 14.974], [1.876, 5.433, 11.381], [1.384, 1.503, 12.358], [9.841, 3.925, 6.729], [6.414, 7.856, 10.845], [8.078, 2.713, 9.878], [2.552, 5.13, 9.946], [1.359, 10.039, 5.248], [8.41, 9.022, 7.196], [3.289, 8.158, 5.428], [5.456, 6.79, 6.225], [4.576, 6.8, 12.619], [3.045, 9.826, 7.441], [9.927, 9.384, 6.767], [4.507, 6.643, 9.78], [8.284, 3.799, 7.19], [2.533, 4.631, 12.647], [9.311, 3.033, 10.85], [10.483, 0.13, 5.893], [6.46, 1.274, 11.808], [7.74, 1.018, 5.776], [6.879, 6.454, 6.919], [4.402, 2.863, 5.935], [0.426, 1.409, 6.763], [1.364, 2.571, 11.163], [3.821, 6.833, 6.208], [3.861, 0.31, 5.165], [7.071, 6.421, 13.043], [6.073, 8.793, 13.416], [8.003, 7.577, 6.591], [0.567, 2.962, 7.155], [3.082, 6.84, 7.686], [0.288, 3.418, 10.33], [7.867, 2.301, 6.762], [8.279, 9.181, 8.788], [9.19, 0.723, 5.022], [6.716, 6.516, 8.538], [3.444, 5.372, 5.581], [4.472, 10.071, 8.214], [1.948, 3.514, 6.58], [6.75, 2.553, 10.802], [4.103, 0.145, 9.662], [2.856, 9.693, 5.811], [4.88, 0.955, 11.974], [0.391, 4.94, 10.956], [3.507, 5.794, 8.863], [7.115, 0.004, 10.992], [1.286, 8.619, 14.402], [8.104, 3.951, 8.782], [0.556, 2.949, 8.773], [3.469, 4.04, 6.531], [3.903, 8.925, 11.525], [7.447, 10.14, 6.558], [8.533, 9.585, 13.232], [6.032, 7.504, 12.408], [2.331, 0.341, 11.764], [3.282, 7.765, 12.462], [0.762, 7.255, 15.107], [3.98, 4.497, 8.036], [5.157, 0.792, 7.389], [8.965, 2.528, 16.552], [8.461, 1.253, 9.225], [3.804, 0.003, 11.236], [7.414, 4.981, 6.494], [8.372, 10.298, 9.967], [9.643, 9.82, 10.851], [7.622, 6.569, 19.88], [7.434, 2.75, 18.567], [7.68, 1.265, 19.887], [8.991, 5.331, 16.648], [0.375, 8.365, 18.431], [3.239, 5.488, 15.267], [6.004, 1.858, 16.429], [2.353, 0.203, 19.271], [5.651, 5.346, 20.274], [9.484, 0.055, 20.168], [2.362, 9.552, 23.99], [5.938, 7.911, 20.364], [2.36, 2.868, 22.464], [2.229, 3.972, 18.402], [5.86, 8.117, 22.47], [7.426, 2.261, 15.137], [4.111, 6.713, 21.984], [5.771, 2.546, 20.398], [9.362, 9.548, 23.995], [7.61, 9.235, 22.177], [2.36, 1.492, 23.937], [9.381, 7.856, 20.411], [2.364, 2.617, 20.251], [4.113, 0.202, 23.562], [1.806, 9.596, 17.386], [9.053, 3.996, 18.217], [2.361, 6.742, 23.94], [0.611, 9.235, 22.174], [0.614, 6.714, 21.983], [2.627, 3.192, 16.482], [0.61, 3.985, 22.172], [5.861, 2.869, 22.465], [7.612, 0.201, 23.563], [2.358, 4.3, 23.991], [7.609, 6.715, 21.984], [2.359, 5.435, 19.8], [4.11, 1.464, 21.981], [7.611, 5.452, 23.563], [0.613, 1.463, 21.979], [9.361, 2.868, 22.464], [7.28, 5.197, 18.405], [5.862, 4.296, 23.994], [8.097, 0.001, 18.184], [4.11, 5.452, 23.565], [7.612, 1.464, 21.98], [6.242, 9.132, 18.159], [0.612, 5.451, 23.562], [9.361, 6.739, 23.937], [0.542, 1.392, 19.752], [4.111, 3.986, 22.176], [2.436, 7.871, 20.326], [9.361, 8.118, 22.468], [0.188, 0.463, 17.803], [4.114, 9.238, 22.173], [9.361, 1.488, 23.933], [8.374, 0.343, 15.471], [2.362, 8.118, 22.467], [3.991, 1.214, 19.911], [0.612, 0.202, 23.56], [7.892, 8.044, 18.488], [4.128, 6.717, 19.877], [0.856, 4.139, 14.952], [5.86, 9.546, 23.998], [9.529, 5.472, 19.608], [9.362, 4.298, 23.992], [5.803, 6.606, 15.698], [5.784, 3.961, 18.891], [4.168, 2.583, 18.341], [0.697, 6.756, 19.739], [5.862, 1.486, 23.932], [7.612, 3.986, 22.174], [5.858, 6.737, 23.939], [7.616, 5.932, 14.781], [1.106, 9.755, 15.524], [2.816, 8.348, 13.899], [6.158, 9.506, 16.242], [7.021, 1.548, 13.306], [2.663, 3.805, 14.357], [9.317, 9.122, 19.07], [4.146, 6.578, 16.505], [4.117, 1.953, 16.378], [4.276, 2.759, 14.648], [9.281, 2.576, 20.286], [0.14, 5.634, 15.735], [4.186, 5.2, 17.943], [9.351, 5.63, 14.218], [1.988, 2.138, 13.689], [1.026, 5.472, 17.539], [9.184, 0.814, 16.96], [2.845, 7.944, 16.78], [8.18, 7.781, 15.375], [0.462, 3.04, 18.497], [3.403, 0.307, 16.705], [10.424, 0.92, 12.726], [0.478, 8.887, 13.032], [4.864, 7.653, 18.172], [7.377, 9.286, 14.743], [5.691, 0.159, 19.4]]}, "structure_after_r2SCAN": {"cell_angstrom": [10.5, 10.5, 29.0], "elements": "Si Si O O O Si O Si Si O O Si O O Si O O O O O O Si O O Si Si Si Si O O O Si O O O O Si O Si O O O O O Si O O O Si O O Si O Si O O Si O O O Si O Si O O O O O Si O Si O Hf O Hf O O O O O O O O O Hf Hf Hf Hf O O O O O O O Hf Hf Hf O O O O O Hf Hf O O O O Hf O Hf O O O Hf O Hf Hf O Hf O O Hf O O O O Hf Hf Hf O Hf O O O O O Hf O Hf O O O Ta O O O O Ta Al Ta Ta O O Ta O O O O Al O O O O O O O Ta O", "tags": "11010011101110000100101101000010011000100000001101111100010111110011101111111111112121212122211211222122222122221212212212121221212111212111122211111111111111111111111111", "positions_angstrom": [[10.003, 9.921, 12.368], [5.779, 7.53, 9.359], [6.332, 1.3, 5.001], [2.13, 6.949, 11.771], [5.314, 8.679, 8.209], [4.929, 1.329, 5.855], [7.343, 4.182, 14.69], [1.907, 5.413, 11.342], [1.47, 1.491, 12.347], [9.841, 3.925, 6.729], [6.456, 7.889, 10.787], [8.095, 2.709, 9.867], [2.461, 5.184, 9.853], [1.359, 10.039, 5.248], [8.41, 9.022, 7.196], [3.289, 8.158, 5.428], [5.456, 6.79, 6.225], [4.707, 6.801, 12.574], [3.045, 9.826, 7.441], [9.927, 9.384, 6.767], [4.521, 6.612, 9.781], [8.284, 3.799, 7.19], [2.694, 4.57, 12.503], [9.329, 2.989, 10.853], [10.483, 0.13, 5.893], [6.518, 1.225, 11.78], [7.74, 1.018, 5.776], [6.879, 6.454, 6.919], [4.402, 2.863, 5.935], [0.426, 1.409, 6.763], [1.408, 2.53, 11.132], [3.821, 6.833, 6.208], [3.861, 0.31, 5.165], [7.257, 6.48, 12.91], [6.163, 8.821, 13.346], [8.003, 7.577, 6.591], [0.567, 2.962, 7.155], [3.082, 6.84, 7.686], [0.308, 3.384, 10.339], [7.867, 2.301, 6.762], [8.279, 9.181, 8.788], [9.19, 0.723, 5.022], [6.716, 6.516, 8.538], [3.444, 5.372, 5.581], [4.472, 10.071, 8.214], [1.948, 3.514, 6.58], [6.773, 2.531, 10.804], [4.122, 0.193, 9.642], [2.856, 9.693, 5.811], [4.947, 0.887, 11.971], [0.411, 4.883, 11.029], [3.511, 5.799, 8.844], [7.193, -0.018, 10.961], [1.458, 8.694, 14.287], [8.104, 3.951, 8.782], [0.556, 2.949, 8.773], [3.469, 4.04, 6.531], [3.952, 8.884, 11.392], [7.447, 10.14, 6.558], [8.654, 9.513, 13.088], [6.148, 7.53, 12.35], [2.395, 0.31, 11.764], [3.401, 7.74, 12.388], [0.947, 7.368, 15.064], [3.98, 4.497, 8.036], [5.157, 0.792, 7.389], [9.236, 2.54, 16.389], [8.47, 1.269, 9.176], [3.854, -0.021, 11.206], [7.414, 4.981, 6.494], [8.437, 10.321, 9.924], [9.768, 9.913, 10.758], [7.887, 6.566, 19.682], [7.734, 2.765, 18.424], [7.95, 1.256, 19.703], [9.229, 5.351, 16.45], [0.626, 8.387, 18.242], [3.42, 5.512, 15.103], [6.251, 2.081, 16.33], [2.613, 0.204, 19.108], [5.903, 5.335, 20.06], [9.738, 0.048, 20.001], [2.626, 9.543, 23.793], [6.209, 7.918, 20.165], [2.624, 2.858, 22.267], [2.495, 3.967, 18.258], [6.123, 8.107, 22.273], [7.687, 2.292, 14.998], [4.374, 6.704, 21.787], [6.022, 2.552, 20.198], [9.625, 9.539, 23.798], [7.873, 9.226, 21.98], [2.623, 1.482, 23.74], [9.645, 7.858, 20.213], [2.631, 2.622, 20.074], [4.376, 0.193, 23.364], [2.064, 9.624, 17.228], [9.333, 4.006, 18.041], [2.624, 6.733, 23.742], [0.874, 9.226, 21.977], [0.877, 6.705, 21.786], [2.872, 3.204, 16.319], [0.874, 3.976, 21.974], [6.124, 2.859, 22.267], [7.875, 0.192, 23.366], [2.622, 4.291, 23.794], [7.872, 6.706, 21.786], [2.625, 5.435, 19.628], [4.373, 1.455, 21.783], [7.874, 5.442, 23.366], [0.876, 1.454, 21.782], [9.624, 2.858, 22.267], [7.553, 5.196, 18.221], [6.125, 4.287, 23.796], [8.368, 0.004, 18.002], [4.374, 5.442, 23.368], [7.875, 1.454, 21.783], [6.488, 9.123, 18.023], [0.875, 5.442, 23.365], [9.625, 6.729, 23.74], [0.801, 1.385, 19.579], [4.374, 3.977, 21.979], [2.702, 7.875, 20.12], [9.624, 8.108, 22.271], [0.443, 0.488, 17.652], [4.377, 9.229, 21.976], [9.624, 1.478, 23.736], [8.59, 0.356, 15.317], [2.625, 8.109, 22.27], [4.256, 1.222, 19.724], [0.875, 0.193, 23.363], [8.155, 8.046, 18.301], [4.382, 6.708, 19.681], [1.056, 4.17, 14.822], [6.124, 9.536, 23.801], [9.789, 5.478, 19.435], [9.625, 4.289, 23.794], [6.039, 6.546, 15.541], [6.056, 3.949, 18.687], [4.39, 2.605, 18.174], [0.956, 6.76, 19.525], [6.125, 1.477, 23.734], [7.875, 3.977, 21.977], [6.121, 6.728, 23.742], [7.896, 5.97, 14.602], [1.325, 9.86, 15.385], [2.984, 8.405, 13.801], [6.324, 9.603, 16.132], [7.118, 1.438, 13.273], [2.865, 3.801, 14.22], [9.572, 9.131, 18.881], [4.379, 6.582, 16.333], [4.358, 1.973, 16.201], [4.479, 2.745, 14.454], [9.56, 2.571, 20.108], [0.391, 5.689, 15.594], [4.425, 5.202, 17.749], [9.641, 5.785, 14.031], [2.12, 2.124, 13.654], [1.244, 5.495, 17.418], [9.46, 0.819, 16.77], [3.094, 7.972, 16.643], [8.314, 7.834, 15.273], [0.733, 3.047, 18.333], [3.683, 0.318, 16.567], [10.51, 0.919, 12.743], [0.622, 8.904, 12.924], [5.139, 7.632, 17.985], [7.515, 9.331, 14.619], [5.958, 0.164, 19.239]]}, "run_times": ["melt and quench of 2 cells with the learned potential PET-MAD, 64 runs (170 atoms): 2,696 to 5,265 s each on 4 vCPUs (AMD EPYC, Intel Xeon).", "r²SCAN relaxation, 128 runs (170 atoms): 122 to 1,030 s each on 16 vCPUs (AMD EPYC, Intel Xeon).", "HSE06 single point, 4 runs (170 atoms): 577 to 1,175 s each on 16 vCPUs (Intel Xeon)."]}